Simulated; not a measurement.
{"formula": "La(CN2)Cl", "space_group": "P2_1/m", "property": "infrared spectrum", "method": {"name": "r²SCAN, from the harmonic vibrations at Γ and the Born charges", "program": "dft", "known_error": "In our tests of r²SCAN on 200 measured infrared and Raman lines of 41 crystals, half of the frequencies were within 1.6% and nine in ten within 7%, soft ones worst, but no intensity was compared with a measurement."}, "notes": ["By symmetry, the optical modes are 10Ag + 5Bg, seen in Raman spectra alone; and 4Au + 8Bu, seen in infrared spectra alone.", "Only a few kinds of bond are examined in naming a mode's motion, so it may also stretch others.", "The lines are at their harmonic, transverse frequencies. Stability away from Γ wasn't calculated. Intensities are areas, averaged over directions and for a mole of the formula as it's written. A relative one has the largest as 100, and is null where symmetry forbids the line. Brackets give the direction of the field that is absorbed. Only the main shares of the kinetic energy are given.", "The remaining notes are on the crystal's structure and ground state.", "The gap in r²SCAN is typically 20 to 30% too narrow, by our tests."], "structure": {"cell": {"a": 5.338, "b": 4.035, "c": 7.589, "beta": 100.43}, "sites": [["La", "2e", 0.1781, 0.25, 0.236], ["C", "2e", 0.3466, 0.25, 0.8588], ["N", "2e", 0.1225, 0.25, 0.881], ["N", "2e", 0.5676, 0.25, 0.841], ["Cl", "2e", 0.7445, 0.25, 0.4567]], "relaxed_in": "r²SCAN", "starting_structure": "a measured one from the Crystallography Open Database"}, "values": {"infrared_active_lines": 12, "strongest_line_cm-1": 2058, "its_intensity_km_per_mol": 4445, "total_intensity_km_per_mol": 6076, "highest_polar_longitudinal_frequency_cm-1": 2178, "lines": [{"frequency_cm-1": 75, "symmetry": "Ag", "relative_intensity": null, "raman_active": true, "kinetic_energy": "La 91%"}, {"frequency_cm-1": 90, "symmetry": "Bg", "relative_intensity": null, "raman_active": true, "kinetic_energy": "La 95%"}, {"frequency_cm-1": 118, "symmetry": "Bu (⊥ b)", "relative_intensity": 2, "raman_active": false, "kinetic_energy": "Cl 82%, La 16%"}, {"frequency_cm-1": 145, "symmetry": "Au (∥ b)", "relative_intensity": 3, "raman_active": false, "kinetic_energy": "Cl 79%, La 21%"}, {"frequency_cm-1": 147, "symmetry": "Ag", "relative_intensity": null, "raman_active": true, "kinetic_energy": "La 89%"}, {"frequency_cm-1": 149, "symmetry": "Bu (⊥ b)", "relative_intensity": 6, "raman_active": false, "kinetic_energy": "Cl 38%, La 31%, N 22%"}, {"frequency_cm-1": 177, "symmetry": "Ag", "relative_intensity": null, "raman_active": true, "kinetic_energy": "Cl 93%"}, {"frequency_cm-1": 180, "symmetry": "Bg", "relative_intensity": null, "raman_active": true, "kinetic_energy": "Cl 96%"}, {"frequency_cm-1": 202, "symmetry": "Ag", "relative_intensity": null, "raman_active": true, "kinetic_energy": "Cl 81%, N 16%"}, {"frequency_cm-1": 204, "symmetry": "Bu (⊥ b)", "relative_intensity": 10, "raman_active": false, "kinetic_energy": "N 50%, La 20%, C 18%", "motion": "shifts CN₂ groups"}, {"frequency_cm-1": 208, "symmetry": "Au (∥ b)", "relative_intensity": 7, "raman_active": false, "kinetic_energy": "N 55%, C 27%", "motion": "shifts CN₂ groups"}, {"frequency_cm-1": 240, "symmetry": "Ag", "relative_intensity": null, "raman_active": true, "kinetic_energy": "N 64%, C 25%", "motion": "shifts CN₂ groups"}, {"frequency_cm-1": 258, "symmetry": "Bu (⊥ b)", "relative_intensity": 1, "raman_active": false, "kinetic_energy": "N 60%, Cl 28%"}, {"frequency_cm-1": 260, "symmetry": "Ag", "relative_intensity": null, "raman_active": true, "kinetic_energy": "N 79%, Cl 18%", "motion": "turns CN₂ groups"}, {"frequency_cm-1": 262, "symmetry": "Bg", "relative_intensity": null, "raman_active": true, "kinetic_energy": "N 63%, C 31%", "motion": "shifts CN₂ groups"}, {"frequency_cm-1": 272, "symmetry": "Ag", "relative_intensity": null, "raman_active": true, "kinetic_energy": "N 65%, C 31%", "motion": "shifts CN₂ groups"}, {"frequency_cm-1": 291, "symmetry": "Bg", "relative_intensity": null, "raman_active": true, "kinetic_energy": "N 97%", "motion": "turns CN₂ groups"}, {"frequency_cm-1": 298, "symmetry": "Au (∥ b)", "relative_intensity": 0, "raman_active": false, "kinetic_energy": "N 99%", "motion": "turns CN₂ groups"}, {"frequency_cm-1": 308, "symmetry": "Bu (⊥ b)", "relative_intensity": 1, "raman_active": false, "kinetic_energy": "N 81%", "motion": "turns CN₂ groups"}, {"frequency_cm-1": 641, "symmetry": "Bu (⊥ b)", "relative_intensity": 2, "raman_active": false, "kinetic_energy": "C 67%, N 32%", "motion": "bends CN₂ groups"}, {"frequency_cm-1": 657, "symmetry": "Ag", "relative_intensity": null, "raman_active": true, "kinetic_energy": "C 68%, N 32%", "motion": "bends CN₂ groups"}, {"frequency_cm-1": 661, "symmetry": "Au (∥ b)", "relative_intensity": 3, "raman_active": false, "kinetic_energy": "C 67%, N 33%", "motion": "bends CN₂ groups"}, {"frequency_cm-1": 673, "symmetry": "Bg", "relative_intensity": null, "raman_active": true, "kinetic_energy": "C 66%, N 34%", "motion": "bends CN₂ groups"}, {"frequency_cm-1": 1316, "symmetry": "Bu (⊥ b)", "relative_intensity": 0, "raman_active": false, "kinetic_energy": "N 99%", "motion": "stretches C–N symmetrically"}, {"frequency_cm-1": 1325, "symmetry": "Ag", "relative_intensity": null, "raman_active": true, "kinetic_energy": "N 100%", "motion": "stretches C–N symmetrically"}, {"frequency_cm-1": 2043, "symmetry": "Ag", "relative_intensity": null, "raman_active": true, "kinetic_energy": "C 72%, N 28%", "motion": "stretches C–N antisymmetrically"}, {"frequency_cm-1": 2058, "symmetry": "Bu (⊥ b)", "relative_intensity": 100, "raman_active": false, "kinetic_energy": "C 72%, N 28%", "motion": "stretches C–N antisymmetrically"}]}, "ground_state": {"method": "r²SCAN", "program": "dft", "energy_above_hull_meV_per_atom": 0, "magnetic_order": "none"}, "notes_on_the_results": {"notes": ["The Born charges, as means over directions and each element's atoms, are 4.40 for La, 1.81 for C, −2.42 for N and −1.37 for Cl. A line's dipole needn't follow from the mean Born charges, since their principal values run from −0.04 to 5.29 for C, from −4.32 to −0.90 for N and from −1.62 to −1.11 for Cl."]}, "run_times": {"this_property": ["r²SCAN DFPT Γ-point phonons, permittivity and Born charges with their ground state (10 atoms, 60 k-points, further k-points of its own for the field's response): 21 s on 16 vCPUs (AMD EPYC)."]}}